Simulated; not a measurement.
{"formula": "Ag2BiScSe4", "space_group": "P2/m", "property": "Seebeck coefficient against doping and temperature", "of": {"carriers": "holes"}, "method": {"name": "Boltzmann equation at a constant relaxation time, on r²SCAN's bands with spin–orbit coupling", "program": "The DFT code and BoltzTraP2 26.3.1", "known_error": "In our tests on 18 doped crystals with gaps under 1 eV in r²SCAN, it missed 76 measured coefficients by 24 μV/K in the median, and nine in ten by under 100."}, "notes": ["BoltzTraP2 interpolated the bands from 646 k-points that symmetry leaves distinct, and misses further points near the edges by about 1 meV.", "The undoped values hang on the gap, and the coefficient above all on the assumption that electrons and holes have the same relaxation time. At 300 K they hold only for a perfect crystal, since a real one's defects can outnumber so few carriers.", "Each mass is that of one parabolic band with as many holes and the same conductivity or Seebeck coefficient. Those are of the holes alone, and count the undoped crystal's own among them.", "The values without an axis are for grains of all orientations side by side. In so low a symmetry the axes are the conductivity's principal ones, which are found anew at each doping and temperature.", "While one sign of carrier conducts, the coefficient depends on how the relaxation time changes with energy, and not on its length. The second set of values has scattering in proportion to the density of states, which in doped crystals missed measurements by more, nearly always falling short, and sometimes had the wrong sign.", "Doping only moves the Fermi level in the static crystal's bands, which is crude at 10²¹ per cm³. Phonon drag and polarons are left out, and whether the crystal can be so doped or so heated isn't calculated.", "The remaining notes are on the crystal's structure and ground state.", "r²SCAN puts Cu's and Ag's filled d levels too high, so such a compound's gap is typically 0.6 to 1.1 eV too narrow, and can close.", "With spin–orbit coupling a gap in r²SCAN is usually too narrow, so it needn't be nearer the real one than the gap without."], "caution": "Some of these results are doubtful; see the notes after them.", "structure": {"cell": {"a": 6.968, "b": 4.046, "c": 7.096, "beta": 109.87}, "sites": [["Ag", "1a", 0, 0, 0], ["Ag", "1f", 0, 0.5, 0.5], ["Bi", "1e", 0.5, 0.5, 0], ["Sc", "1g", 0.5, 0, 0.5], ["Se", "2m", 0.2508, 0, 0.7313], ["Se", "2n", 0.2623, 0.5, 0.267]], "relaxed_in": "r²SCAN", "starting_structure": "a calculated one from the Alexandria database"}, "values": {"net_doping_per_cm3": [1e+18, 1e+19, 1e+20, 1e+21], "seebeck_coefficient_microvolt_per_K": {"300 K": [331, 156, 70, 43], "600 K": [420, 275, 157, 75], "900 K": [119, 329, 224, 100]}, "seebeck_coefficient_with_scattering_by_density_of_states_microvolt_per_K": {"300 K": [267, 99, 7, 31], "600 K": [349, 176, 34, 29], "900 K": [230, 226, 79, 26]}, "seebeck_coefficient_by_axis_microvolt_per_K": {"best conducting": {"300 K": [333, 156, 60, 39], "600 K": [429, 262, 129, 67], "900 K": [223, 322, 192, 90]}, "second": {"300 K": [330, 156, 90, 50], "600 K": [411, 302, 196, 87], "900 K": [-59, 343, 259, 113]}, "third": {"300 K": [324, 149, 103, 43], "600 K": [379, 316, 231, 77], "900 K": [39, 342, 289, 103]}}, "conductivity_over_relaxation_time_1e18_per_ohm_m_s": {"300 K": [0.14, 1.3, 11, 76], "600 K": [0.13, 1.2, 9.9, 72], "900 K": [0.49, 1.1, 8.9, 66]}, "conductivity_over_relaxation_time_by_axis_1e18_per_ohm_m_s": {"best conducting": {"300 K": [0.3, 2.9, 23, 100], "600 K": [0.27, 2.5, 20, 100], "900 K": [0.81, 2.1, 16, 92]}, "second": {"300 K": [0.059, 0.56, 5.0, 68], "600 K": [0.06, 0.54, 5.4, 63], "900 K": [0.34, 0.62, 5.4, 57]}, "third": {"300 K": [0.048, 0.44, 3.5, 56], "600 K": [0.049, 0.43, 4.6, 53], "900 K": [0.31, 0.57, 5.1, 48]}}, "undoped_seebeck_coefficient_microvolt_per_K": {"300 K": 47, "600 K": 28, "900 K": 44}, "undoped_seebeck_coefficient_with_scattering_by_density_of_states_microvolt_per_K": {"300 K": 227, "600 K": 268, "900 K": 208}, "undoped_seebeck_coefficient_by_axis_microvolt_per_K": {"best conducting": {"300 K": 458, "600 K": 239, "900 K": 166}, "second": {"300 K": -537, "600 K": -314, "900 K": -144}, "third": {"300 K": -303, "600 K": -158, "900 K": -40}}, "undoped_conductivity_over_relaxation_time_1e18_per_ohm_m_s": {"300 K": 0.00011, "600 K": 0.043, "900 K": 0.47}, "undoped_conductivity_over_relaxation_time_by_axis_1e18_per_ohm_m_s": {"best conducting": {"300 K": 0.00018, "600 K": 0.073, "900 K": 0.74}, "second": {"300 K": 8.6e-05, "600 K": 0.03, "900 K": 0.35}, "third": {"300 K": 7.2e-05, "600 K": 0.028, "900 K": 0.31}}, "undoped_carriers_of_each_sign_per_cm3": {"300 K": 440000000000000.0, "600 K": 2.1e+17, "900 K": 2.7e+18}, "fermi_level_below_the_valence_band_top_eV": {"300 K": [-0.03, 0.05, 0.21, 0.42], "600 K": [-0.13, 0.0, 0.17, 0.41], "900 K": [-0.18, -0.08, 0.12, 0.4]}, "conductivity_mass_in_electron_masses": {"300 K": [0.21, 0.22, 0.27, 0.37], "600 K": [0.24, 0.24, 0.29, 0.39], "900 K": [0.28, 0.29, 0.32, 0.43]}, "seebeck_mass_in_electron_masses": {"300 K": [0.28, 0.3, 0.51, 1.5], "600 K": [0.39, 0.42, 0.7, 1.3], "900 K": [0.63, 0.65, 0.85, 1.2]}, "highest_power_factor_over_relaxation_time_1e10_W_per_m_K2_s": {"300 K": 22, "600 K": 51, "900 K": 75}, "doping_at_that_power_factor_per_cm3": {"300 K": 5e+20, "600 K": 5e+20, "900 K": 5e+20}, "seebeck_coefficient_at_that_power_factor_microvolt_per_K": {"300 K": 71, "600 K": 108, "900 K": 137}, "with_a_coefficient_of_at_least_100_microvolt_per_K": {"highest_power_factor_over_relaxation_time_1e10_W_per_m_K2_s": {"300 K": 3.4}, "doping_at_that_power_factor_per_cm3": {"300 K": 3e+19}, "seebeck_coefficient_at_that_power_factor_microvolt_per_K": {"300 K": 102}}, "gap_of_these_bands_eV": 0.47}, "ground_state": {"method": "r²SCAN", "program": "dft", "energy_above_hull_meV_per_atom": 35, "magnetic_order": "none"}, "notes_on_the_results": {"notes": ["The undoped crystal's own electrons and holes change the coefficient by 10 μV/K or more up to 10¹⁸ per cm³ at 600 K and up to 10¹⁹ at 900 K, and the second set's often at heavier doping and lower temperature too. Those values hang on the gap, and on giving electrons and holes the same relaxation time. r²SCAN usually makes a gap too narrow. HSE06 gives these bands a gap of 0.70 eV.", "The bands have a gap of 0.47 eV, against a gap of 0.64 eV without spin–orbit coupling.", "Within 0.3 eV of their top, the valence bands have maxima at the zone-boundary point k = (0, 0.5, 0) (one valley) and at a point near k = (0.25, 0.18, 0.27) (4 valleys, 0.28 eV lower). Here k is in the reciprocal axes of the conventional cell. Valleys with a barrier of under 15 meV between them count as one.", "The highest power factor is sought among the dopings of 10¹⁷ to 10²¹ per cm³ that give the coefficient the carriers' own sign, and leave the Fermi level within 0.5 eV of the gap. At 300 K its coefficient is under 100 μV/K in size, so the carriers' own conduction of heat would leave a poor thermoelectric."]}, "run_times": {"this_property": ["r²SCAN+SOC single point with band energies, 5 runs (8 atoms, 96 k-points): from 14 s (bands at 53 k-points) to 34 s (bands at 265 k-points) on 16 vCPUs (AMD EPYC), summing to 1.8 min.", "BoltzTraP2, band interpolation and Boltzmann transport (8 atoms, 6 bands, 646 irreducible k-points): 36 s on 4 vCPUs (AMD EPYC).", "BoltzTraP2, band interpolation and search for valleys (8 atoms, 6 bands, 646 irreducible k-points): 30 s on 4 vCPUs (AMD EPYC).", "Together these used 33 vCPU-minutes."]}}